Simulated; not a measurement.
{"formula": "AgRh(SO4)2", "space_group": "C2/m", "property": "elastic stiffness", "method": {"name": "r²SCAN, from the stresses under strains of about 1% with the atoms relaxed, at 0 K", "program": "dft", "known_error": "In our tests of r²SCAN on semiconductors and insulators without moments, the bulk modulus was typically 6% from the measured one (167 crystals), and the shear modulus 4%, mostly too high (57)."}, "notes": ["The constants are the independent ones, in Voigt's notation, with x along a and y in the plane of a and b.", "The first three moduli are a polycrystal's, as Hill's means of Reuss's and Voigt's bounds, and they give the sound speeds and the Debye temperature. The hydrostatic bulk modulus is a single crystal's, in the limit of zero pressure. The minimum conductivity is Cahill's estimate of what vibrations alone would carry in the same solid fully disordered, at high temperature, and isn't the crystal's.", "An elastically stable crystal can still have unstable vibrations.", "The remaining notes are on the crystal's structure and ground state.", "r²SCAN puts Cu's and Ag's filled d levels too high, so such a compound's gap is typically 0.8 to 1.5 eV too narrow, and can close."], "caution": "Some of these results are doubtful; see the notes after them.", "values": {"bulk_modulus_GPa": 57.8, "shear_modulus_GPa": 27.7, "young_modulus_GPa": 71.6, "poisson_ratio": 0.29, "elastically_stable": true, "elastic_constants_GPa": {"C11": 100, "C12": 42.9, "C13": 26.5, "C22": 174, "C23": 64.5, "C33": 84.4, "C44": 26.8, "C55": 17.3, "C66": 36.1, "C15": -11.1, "C25": -18.2, "C35": -17.5, "C46": -5.3}, "density_g_per_cm3": 4.48, "hydrostatic_bulk_modulus_GPa": 45.9, "bulk_modulus_bounds_GPa": [45.9, 69.7], "shear_modulus_bounds_GPa": [24.3, 31.1], "universal_anisotropy_index": 1.9, "bulk_over_shear_modulus": 2.09, "young_moduli_along_x_y_z_GPa": [86.1, 119, 52.6], "linear_compressibilities_along_x_y_z_per_TPa": [8.35, 1.1, 12.3], "longitudinal_sound_speed_km_per_s": 4.59, "transverse_sound_speed_km_per_s": 2.48, "mean_sound_speed_km_per_s": 2.77, "debye_temperature_K": 356, "minimum_lattice_thermal_conductivity_W_per_m_K": 0.99}, "structure": {"cell": {"a": 7.941, "b": 5.17, "c": 7.276, "beta": 93.01}, "sites": [["Ag", "2a", 0, 0, 0], ["Rh", "2c", 0, 0, 0.5], ["S", "4i", 0.3664, 0, 0.7134], ["O", "4i", 0.2534, 0, 0.5452], ["O", "4i", 0.2878, 0, 0.8874], ["O", "8j", 0.0211, 0.2646, 0.2943]], "relaxed_in": "r²SCAN", "starting_structure": "a calculated one from the Materials Project"}, "ground_state": {"method": "r²SCAN", "program": "dft", "energy_above_hull_meV_per_atom": 0, "magnetic_order": "none"}, "notes_on_the_results": {"notes": ["The crystal is so anisotropic that its polycrystal's bulk modulus, and what follows from that, is only a rough guide."]}, "run_times": {"this_property": ["r²SCAN relaxation in a fixed cell for the elastic constants, 9 runs (12 atoms, 128 k-points): from 8 s (2 steps) to 22 s (10 steps) on 16 vCPUs (AMD EPYC), summing to 2.3 min."]}}